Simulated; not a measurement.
{"material": "amorphous SiO₂/largely crystalline HfO₂ with an oxide layer of 50% Mg and 50% Nb", "family": "dipole layers between amorphous silica and largely crystalline hafnia", "design": {"dopant": "Nb", "codopant": "Mg", "share": 50}, "added_cations_1e14_per_cm2": {"Mg": 3.63, "Nb": 3.63}, "method": "Learned potentials made this structure. NEP89 quenched the two films, and PET-MAD relaxed them, and then, with every mass set to 25 u, melted the middle of the stack at 5000 K, held it at 3200 K for 4.5 ps, cooled it to 1400 K in 9 ps and then to 100 K, and relaxed it. r²SCAN at 500 eV (PAW, Γ point, dipole correction) then relaxed it for up to 12 steps, towards 0.12 eV/Å. Atoms tagged 0 stayed where the potentials put them, and those tagged 2 moved as one body. The undoped stacks' and crystalline oxides' values were calculated beforehand in the DFT code, with the same PAW files. A threshold shift is the vacuum step of a blank, which is the same stack with a layer of HfO₂, less this stack's.", "check_against_measurements": "This method missed its check: for six elements, differences between mean shifts were 0.32 V off, where 0.25 was allowed and predicting no change gives 0.44. That supports a large change's direction, and not its size. The other quantities are unchecked. No measured shift was compared for Nb.", "limits": "There is no silicon channel, gate metal or fixed charge, and the layer was put at the interface by hand. The potentials have no explicit long-range electrostatics. PET-MAD's energies favour large dipoles more than r²SCAN's do, so it probably exaggerates differences between layers. The slab's free faces can set its gap. The melt's height is fixed by an assumed volume for each oxide, which the added thickness mostly repeats.", "note": "This is one small glass. Its step scatters from glass to glass by 0.6 to 1.2 V, depending on the layer, so only the mean of many is a prediction. A state's shares are as the DFT code divides it among the atoms, and another division would give other shares.", "zero_of_the_shifts": "The blank only adds HfO₂ to HfO₂, which should shift nothing, yet its vacuum step lies 0.26 ± 0.05 V from that of the stack with no layer, for an unknown cause. So the zero of these shifts is unsure by about that much, and those from the blank were mostly more negative than the measured ones. This layer's mean shift is negative from the blank and positive from the stack with no layer, so the calculation doesn't show which way it moves a threshold.", "threshold_shift_of_all_cells_V": {"mean": -0.062, "standard_error": 0.082, "cells": 128, "mean_from_the_stack_with_no_layer": 0.203}, "r2SCAN": {"vacuum_step_hafnia_less_silica_eV": 0.688, "slab_gap_eV": 3.084, "highest_filled_state_shares": {"O": 0.95, "Si": 0.0, "Hf": 0.05, "Mg": 0.0, "Nb": 0.0}, "lowest_empty_state_shares": {"O": 0.58, "Si": 0.42, "Hf": 0.0, "Mg": 0.0, "Nb": 0.0}, "threshold_shift_V": -2.208, "largest_force_left_eV_per_angstrom": 1.48, "dopants": {"Mg": {"effective_coordination_number": 4.26, "oxygen_bond_angstrom": 2.044, "share_of_its_oxygens_on_Si": 0.29, "share_of_its_oxygens_on_Hf": 0.65}, "Nb": {"effective_coordination_number": 4.05, "oxygen_bond_angstrom": 1.894, "share_of_its_oxygens_on_Si": 0.19, "share_of_its_oxygens_on_Hf": 0.5}}, "Si_O_Si_bridges": 42, "oxygens_on_one_Si": 11, "O_O_bonds": 0}, "structure_from_the_learned_potentials": {"cell_angstrom": [10.5, 10.5, 29.0], "elements": "O Si O Si O O O Si O O Si Si O O Si Si O Si O Si O O O O O O Si O O Si Si O Si O O O O O O O O O Si O Si Si Si Si O O O O O O O O Si Si O O O O Si Si O O Si O O O O Si O O Hf O Hf O O O O O O O Hf Hf O Hf O O O O O O O O O O O Hf O Hf O O O Hf Hf O Hf O Hf O O O O Hf O O O O O Hf Hf Hf O Hf O Hf O O O O O Hf Hf O Hf Hf Hf O Hf O Hf O O O O O O Mg O Nb Mg O O O Nb Mg O Nb O O Nb O Mg O", "tags": "1001101011100111000101100011100111001000000110010111100010001011001111101211211111111112221221112222222121112221222121212221111122212112222111221111111111111111111111", "positions_angstrom": [[5.739, 2.861, 12.115], [8.084, 5.656, 6.551], [2.458, 1.23, 7.748], [1.452, 2.075, 11.044], [4.225, 6.322, 9.88], [4.621, 7.228, 5.456], [2.279, 2.807, 9.841], [8.967, 0.831, 7.136], [3.764, 7.011, 12.422], [5.885, 8.445, 10.584], [2.786, 3.777, 12.825], [7.81, 8.662, 6.753], [7.625, 8.585, 8.386], [8.394, 7.091, 10.424], [3.2, 6.262, 11.17], [6.183, 8.82, 9.099], [8.011, 5.58, 8.18], [2.859, 3.557, 5.718], [8.404, 7.239, 6.224], [9.101, 6.838, 16.656], [5.014, 1.647, 7.194], [7.651, 8.678, 12.433], [0.138, 2.88, 11.415], [6.356, 9.006, 6.121], [0.539, 3.223, 7.916], [4.599, 8.04, 7.92], [6.583, 1.91, 11.133], [9.11, 4.595, 10.304], [5.128, 9.142, 13.096], [5.016, 5.669, 5.87], [3.93, 6.607, 8.346], [6.432, 0.341, 11.473], [1.232, 7.375, 9.193], [1.833, 6.989, 10.643], [9.648, 1.973, 6.187], [4.716, 5.544, 7.448], [1.058, 0.594, 10.536], [10.43, 6.488, 8.904], [6.643, 5.344, 5.786], [5.637, 10.237, 8.71], [2.336, 6.854, 8.104], [2.965, 3.714, 7.33], [6.07, 1.26, 8.341], [8.134, 2.301, 11.116], [6.215, 9.33, 12.006], [10.417, 3.417, 6.397], [4.815, 8.59, 6.39], [8.971, 8.172, 11.521], [9.85, 0.458, 8.43], [9.487, 9.46, 10.644], [8.071, 7.953, 16.062], [2.456, 2.259, 12.312], [9.84, 7.549, 12.665], [3.967, 4.629, 5.123], [7.546, 1.38, 7.694], [0.984, 8.976, 8.995], [5.299, 2.691, 13.661], [3.644, 0.997, 6.605], [3.87, 9.921, 6.175], [9.304, 4.615, 6.166], [4.033, 3.741, 13.916], [1.226, 3.705, 5.415], [8.988, 5.939, 9.46], [9.166, 3.5, 11.488], [8.76, 9.914, 6.348], [3.258, 1.998, 5.359], [0.069, 10.152, 9.657], [7.3, 5.885, 14.554], [5.954, 2.154, 9.649], [8.84, 4.087, 12.935], [4.665, 5.577, 19.717], [2.073, 2.758, 8.282], [9.98, 0.376, 17.224], [3.224, 9.174, 22.055], [8.541, 3.715, 18.387], [2.025, 4.731, 16.605], [1.472, 8.06, 22.34], [1.671, 5.716, 19.273], [9.942, 1.19, 14.5], [4.126, 10.001, 16.475], [6.314, 7.557, 17.955], [8.423, 7.553, 20.197], [5.038, 2.585, 20.29], [3.312, 3.034, 18.354], [3.148, 1.477, 19.734], [3.112, 6.95, 19.71], [4.819, 0.201, 19.417], [10.222, 0.147, 23.443], [8.471, 4.244, 23.869], [4.97, 4.244, 23.876], [1.42, 8.0, 20.291], [8.474, 1.438, 23.818], [1.474, 9.498, 23.867], [5.048, 8.067, 20.2], [5.172, 4.762, 16.848], [4.825, 1.973, 16.24], [10.221, 9.174, 22.054], [8.47, 9.496, 23.869], [4.971, 6.687, 23.819], [3.223, 5.394, 23.445], [10.219, 1.397, 21.858], [3.224, 0.143, 23.446], [1.469, 6.688, 23.812], [9.774, 4.974, 19.223], [1.468, 1.44, 23.816], [10.365, 1.165, 19.501], [10.365, 6.766, 19.723], [10.39, 2.694, 18.128], [6.722, 0.145, 23.445], [3.224, 3.924, 22.054], [8.47, 2.808, 22.343], [8.47, 2.527, 20.117], [6.718, 3.925, 22.056], [3.224, 1.397, 21.863], [4.972, 9.495, 23.872], [8.319, 4.158, 14.818], [6.716, 6.648, 21.863], [1.64, 0.312, 19.23], [6.719, 9.176, 22.053], [1.444, 2.638, 20.26], [10.221, 6.646, 21.859], [8.47, 8.06, 22.343], [6.72, 5.393, 23.447], [3.663, 8.087, 14.055], [7.02, 4.88, 19.183], [6.218, 6.371, 16.227], [3.384, 7.99, 18.095], [4.938, 9.131, 18.13], [1.474, 4.246, 23.869], [3.223, 6.647, 21.862], [4.975, 1.438, 23.821], [6.68, 2.51, 18.275], [8.473, 6.685, 23.813], [5.174, 3.94, 18.77], [6.601, 6.716, 19.803], [10.223, 3.922, 22.054], [4.972, 8.057, 22.344], [1.473, 2.808, 22.342], [10.223, 5.394, 23.442], [10.006, 6.48, 15.354], [6.857, 1.071, 19.687], [8.61, 0.02, 19.529], [4.971, 2.807, 22.346], [6.72, 1.399, 21.861], [10.241, 3.84, 15.479], [3.056, 4.697, 11.534], [8.328, 2.615, 16.4], [6.764, 10.469, 17.713], [2.622, 9.821, 14.234], [3.558, 3.521, 16.352], [2.154, 6.882, 14.737], [1.151, 5.407, 15.164], [1.366, 3.944, 18.673], [1.547, 4.386, 13.625], [4.906, 7.473, 15.42], [9.825, 7.58, 17.884], [3.417, 0.65, 15.231], [8.489, 7.534, 14.089], [6.578, 3.013, 14.595], [6.678, 1.426, 16.289], [4.595, 1.247, 13.825], [7.079, 0.29, 15.056], [10.441, 1.798, 16.025], [8.273, 5.415, 16.909], [8.608, 9.48, 17.68], [2.027, 1.829, 15.829]]}, "structure_after_r2SCAN": {"cell_angstrom": [10.5, 10.5, 29.0], "elements": "O Si O Si O O O Si O O Si Si O O Si Si O Si O Si O O O O O O Si O O Si Si O Si O O O O O O O O O Si O Si Si Si Si O O O O O O O O Si Si O O O O Si Si O O Si O O O O Si O O Hf O Hf O O O O O O O Hf Hf O Hf O O O O O O O O O O O Hf O Hf O O O Hf Hf O Hf O Hf O O O O Hf O O O O O Hf Hf Hf O Hf O Hf O O O O O Hf Hf O Hf Hf Hf O Hf O Hf O O O O O O Mg O Nb Mg O O O Nb Mg O Nb O O Nb O Mg O", "tags": "1001101011100111000101100011100111001000000110010111100010001011001111101211211111111112221221112222222121112221222121212221111122212112222111221111111111111111111111", "positions_angstrom": [[5.775, 2.698, 12.196], [8.084, 5.656, 6.551], [2.458, 1.23, 7.748], [1.473, 2.12, 11.068], [4.192, 6.3, 9.883], [4.621, 7.228, 5.456], [2.297, 2.823, 9.84], [8.967, 0.831, 7.136], [3.811, 7.171, 12.38], [5.908, 8.406, 10.58], [2.741, 3.867, 12.937], [7.81, 8.662, 6.753], [7.625, 8.585, 8.386], [8.432, 7.074, 10.462], [3.19, 6.34, 11.21], [6.186, 8.826, 9.109], [8.011, 5.58, 8.18], [2.859, 3.557, 5.718], [8.404, 7.239, 6.224], [9.268, 7.33, 16.935], [5.014, 1.647, 7.194], [7.67, 8.636, 12.459], [0.147, 2.912, 11.409], [6.356, 9.006, 6.121], [0.539, 3.223, 7.916], [4.599, 8.04, 7.92], [6.62, 1.866, 11.129], [9.122, 4.563, 10.229], [5.133, 9.329, 13.038], [5.016, 5.669, 5.87], [3.93, 6.607, 8.346], [6.599, 0.269, 11.342], [1.233, 7.381, 9.194], [1.824, 7.046, 10.648], [9.648, 1.973, 6.187], [4.716, 5.544, 7.448], [1.06, 0.634, 10.538], [10.43, 6.488, 8.904], [6.643, 5.344, 5.786], [5.637, 10.237, 8.71], [2.336, 6.854, 8.104], [2.965, 3.714, 7.33], [6.07, 1.26, 8.341], [8.157, 2.298, 11.064], [6.271, 9.314, 11.98], [10.417, 3.417, 6.397], [4.815, 8.59, 6.39], [9.001, 8.148, 11.58], [9.85, 0.458, 8.43], [9.529, 9.43, 10.677], [8.141, 8.16, 16.096], [2.435, 2.35, 12.353], [9.894, 7.54, 12.72], [3.967, 4.629, 5.123], [7.546, 1.38, 7.694], [0.984, 8.976, 8.995], [5.292, 2.723, 13.748], [3.644, 0.997, 6.605], [3.87, 9.921, 6.175], [9.304, 4.615, 6.166], [4.101, 3.855, 13.86], [1.226, 3.705, 5.415], [8.995, 5.944, 9.461], [9.168, 3.507, 11.444], [8.76, 9.914, 6.348], [3.258, 1.998, 5.359], [0.08, 10.156, 9.675], [7.614, 5.858, 14.873], [5.951, 2.147, 9.658], [8.811, 4.146, 12.854], [4.748, 6.18, 20.05], [2.073, 2.758, 8.282], [9.979, 0.754, 17.433], [3.309, 9.819, 22.414], [8.614, 4.304, 18.665], [2.087, 4.95, 16.828], [1.557, 8.704, 22.699], [1.76, 6.327, 19.447], [9.692, 1.975, 14.812], [4.51, 10.397, 16.833], [6.402, 8.003, 18.225], [8.511, 8.185, 20.502], [5.12, 3.185, 20.666], [3.434, 3.563, 18.691], [3.242, 2.059, 20.103], [3.167, 7.522, 20.05], [4.883, 0.802, 19.788], [10.308, 0.792, 23.802], [8.556, 4.889, 24.228], [5.055, 4.888, 24.235], [1.476, 8.549, 20.644], [8.559, 2.083, 24.177], [1.559, 10.143, 24.226], [5.19, 8.661, 20.551], [5.361, 5.19, 17.183], [4.812, 2.355, 16.455], [10.307, 9.819, 22.413], [8.556, 10.141, 24.228], [5.057, 7.332, 24.178], [3.309, 6.039, 23.804], [10.304, 2.042, 22.217], [3.309, 0.788, 23.805], [1.554, 7.333, 24.171], [9.91, 5.483, 19.596], [1.553, 2.084, 24.174], [10.455, 1.845, 20.007], [10.436, 7.316, 20.044], [10.434, 3.176, 18.372], [6.807, 0.79, 23.804], [3.31, 4.569, 22.413], [8.556, 3.453, 22.702], [8.565, 3.159, 20.473], [6.803, 4.57, 22.414], [3.309, 2.042, 22.222], [5.058, 10.14, 24.231], [8.405, 4.019, 14.77], [6.802, 7.293, 22.222], [1.676, 0.929, 19.676], [6.805, 9.821, 22.412], [1.518, 3.302, 20.605], [10.307, 7.291, 22.218], [8.556, 8.704, 22.702], [6.806, 6.038, 23.806], [3.834, 8.17, 14.114], [7.116, 5.398, 19.618], [6.495, 6.721, 16.454], [3.475, 8.609, 18.485], [5.111, 9.635, 18.598], [1.56, 4.891, 24.228], [3.308, 7.292, 22.22], [5.061, 2.083, 24.18], [6.729, 3.04, 18.63], [8.558, 7.33, 24.172], [5.277, 4.52, 19.15], [6.704, 7.265, 20.133], [10.308, 4.567, 22.413], [5.057, 8.702, 22.703], [1.559, 3.453, 22.7], [10.308, 6.039, 23.801], [10.347, 6.98, 15.764], [6.943, 1.685, 20.086], [8.765, 0.661, 20.005], [5.056, 3.452, 22.705], [6.806, 2.044, 22.22], [10.195, 4.286, 15.737], [2.935, 4.808, 11.637], [8.262, 3.029, 16.706], [6.914, 10.955, 18.237], [2.801, 9.804, 14.77], [3.783, 3.97, 16.712], [2.416, 6.852, 14.765], [1.213, 5.593, 15.374], [1.444, 4.501, 18.934], [1.565, 4.411, 13.872], [5.185, 7.593, 15.366], [9.828, 8.181, 18.196], [3.498, 0.81, 15.592], [8.712, 7.499, 14.268], [6.557, 3.085, 14.676], [6.673, 1.791, 16.671], [4.516, 1.344, 14.066], [7.063, 0.57, 15.546], [10.51, 2.153, 16.402], [8.434, 6.003, 17.424], [8.753, 9.99, 18.369], [1.976, 1.884, 16.128]]}, "run_times": ["melt and quench of 2 cells with the learned potential PET-MAD, 64 runs (166 atoms): 3,460 to 5,289 s each on 4 vCPUs (AMD EPYC).", "r²SCAN relaxation, 128 runs (166 atoms): 103 to 1,461 s each on 16 vCPUs (AMD EPYC, Intel Xeon).", "HSE06 single point, 4 runs (166 atoms): 423 to 511 s each on 16 vCPUs (AMD EPYC)."]}